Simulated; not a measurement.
{"formula": "Sr2NiNpS5", "space_group": "Cmc2_1", "property": "magnetic ordering temperature, exchange couplings and magnons", "method": {"name": "r²SCAN linear response, with a classical Monte Carlo", "program": "The DFT code and UppASD 6.0.2", "known_error": "On insulators it came within a fifth of the measured ordering temperature for 10 of 16 in our first test, but within a quarter for only 3 of 11 in a second, where it gave 0.5 to 5 times the measured one."}, "notes": ["The spins are turned slightly, with all the electrons free to relax, and the energy is mapped on E = −Σ J e·e over pairs of unit vectors, so a positive J favours parallel spins.", "The response is on a k-mesh of 32 points, with 372 empty bands and a smearing of 0.05 eV.", "The Curie–Weiss temperature is much rougher than an ordering temperature, and can have the wrong sign where couplings compete.", "For Cr, Mn, Fe and Ni, r²SCAN's couplings are about 1.1 to 1.7 times too strong (judging by Alaei et al., arXiv:2504.15764). Classical spins order too low, which partly hides that in the temperature.", "The remaining notes are on the crystal's structure and ground state.", "A partly filled 5f shell has several states in r²SCAN, and a calculation can end in one that is up to 0.1 eV per atom above the lowest, with another gap and another ranking of the magnetic orders.", "The ground state's moments on neptunium are the spins alone, without the orbital moments that spin–orbit coupling brings. The real moments on neptunium, and their order, may be quite different, or they may vanish.", "r²SCAN puts the filled 5f levels of neptunium too high and the empty ones too low, so the real gap may be much wider than r²SCAN's.", "r²SCAN can choose the wrong magnetic order, or give one to a crystal that really has none."], "caution": "Some of these results are doubtful; see the notes after them.", "values": {"neel_temperature_K": null}, "structure": {"cell": {"a": 4.072, "b": 17.055, "c": 12.298}, "sites": [["Sr", "4a", 0, 0.1171, 0], ["Sr", "4a", 0, 0.1118, 0.3537], ["Ni", "4a", 0, 0.4438, 0.0999], ["Np", "4a", 0, 0.197, 0.6889], ["S", "4a", 0, 0.0397, 0.6771], ["S", "4a", 0, 0.2984, 0.3366], ["S", "4a", 0, 0.314, 0.0398], ["S", "4a", 0, 0.3509, 0.6772], ["S", "4a", 0, 0.5002, 0.9351]], "relaxed_in": "r²SCAN", "starting_structure": "a calculated one from the Alexandria database"}, "ground_state": {"method": "r²SCAN", "program": "dft", "energy_above_hull_meV_per_atom": 34, "magnetic_order": "antiferromagnetic"}, "notes_on_the_results": {"notes": ["Because of the f moments of Np, none of the figures below is given as a value.", "In this calculation it is an insulator. Its spins are Ni 1.80 and Np 3.02 μB, with what they induce around them. Spin–orbit coupling is left out, and the functional describes the f moments of Np badly, so what follows may be far from the truth.", "The chief couplings in meV, each with the first atom's number of such neighbours and how their spins lie: Ni–Np −2.1 (1 at 3.33 Å, opposed), +1.1 (1 at 3.33 Å, parallel), +1.7 (1 at 6.22 Å, parallel); Ni–Ni −17.9 (2 at 4.07 Å, opposed), +1.2 (2 at 6.44 Å, parallel), −0.5 (4 at 7.62 Å, opposed); Np–Np +3.6 (2 at 4.07 Å, opposed). They are chosen by strength, number and nearness, and the strongest left out is Ni–Ni +1.1 (2 at 8.14 Å, parallel).", "All of one atom's couplings add up to: Ni +47.4, Np −2.86 meV. In such a sum each counts as positive where it favours this order. The model fades them out between 7 and 14 Å, and each sum is of the faded ones, though the chief couplings are given whole. Pairs that the crystal's symmetry relates have different couplings in this order, which no Heisenberg model on a rigid lattice would give. The couplings are therefore averaged, and then add up to: Ni +43.9, Np −6.38 meV. In the model, parallel spins lie 15 meV per spin above this order, with the structure held.", "Cooled in UppASD, the model ends in a spiral or canted state, 3.2 meV per spin below this order. That gain is 25.3% of the cooled state's energy. In that state the Np–Np pairs at 4.07 Å that are opposed in this order have a mean cosine of +0.99, and the Ni–Np pairs at 6.22 Å that are parallel in this order have a mean cosine of +0.13. That is for the averaged couplings. With those that were calculated, a small turn lowers this order's energy markedly, so a canted state or another order may lie lower.", "In a classical Monte Carlo (UppASD) it is disordered even at a twenty-fifth of the 165 K of mean field, so no ordering temperature or magnons are given. The Curie–Weiss temperature is −10 K for these classical spins.", "With the same couplings, quantum spins that all had one S would have mean-field and Curie–Weiss temperatures (S + 1)/S times as large as these classical ones. But the model's moments differ in size, and if the real spins do too, no such factor holds.", "The remaining notes are on the crystal's structure and ground state.", "The ground state's band edges weren't searched for again with spin–orbit coupling, so its gap with that may be too wide."]}, "run_times": {"this_property": ["r²SCAN single point (36 atoms, 20 k-points, spin-polarised, light settings): 2.0 min on 16 vCPUs (Intel Xeon).", "r²SCAN single point with exchange couplings (36 atoms, 32 k-points, spin-polarised): 33 min on 32 vCPUs (Intel Xeon).", "UppASD, classical Heisenberg Monte Carlo temperature scan with the model's ground state (8 spins and 436 couplings per cell, supercells of some thousands of spins): 27 s on 16 vCPUs (AMD EPYC).", "Together these used 18 vCPU-hours."]}}